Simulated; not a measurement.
{"formula": "RuO2", "space_group": "Pa-3", "property": "the elastic constants, and the bulk, shear and Young's moduli", "method": {"name": "small strains, starting from the crystal as relaxed in r²SCAN+D4", "program": "our DFT code", "run_in": "r²SCAN+D4", "as_run": ["Our DFT code strained the relaxed crystal, in r²SCAN+D4."], "in_general": "The cell is strained slightly along each independent direction, its atoms are relaxed, and the elastic constants are read from the stresses, in the ground state's own method and magnetic order. The moduli are Hill's means for a dense polycrystal at 0 K. They say how a perfect crystal gives at first, and nothing of when it yields or breaks. Our DFT code, VASP or ABINIT gives the forces and stresses, and our own scripts fit the constants to them. Outside our DFT code they also relax the atoms, and they correct VASP's stress for its cutoff.", "caveats": ["The ground state's runs didn't search the filling of the open d or f shell, so a state of lower energy, perhaps with a gap, may have been missed."]}, "notes": ["Our DFT code strained the relaxed crystal, in r²SCAN+D4."], "values": {"bulk_modulus_in_GPa": 268, "shear_modulus_in_GPa": 162, "Young's_modulus_in_GPa": 404}, "structure": {"cell": {"a": 4.838}, "sites": [["Ru", "4a", 0, 0, 0], ["O", "8c", 0.3505, 0.3505, 0.3505]], "relaxed_in": "r²SCAN+D4", "starting_structure": "a calculated one from the Materials Project"}, "notes_on_the_results": {"notes": ["Elastic constants in GPa (atoms relaxed under strains of about 2%, averaged over magnetic domains): C₁₁ = 455, C₁₂ = 174, C₄₄ = 178.", "A polycrystal, by Hill's mean: bulk modulus 268 GPa, shear modulus 162 GPa, Young's modulus 404 GPa, Poisson's ratio 0.25.", "A scan of these strained cells with the program dftd4 found no sharp step in D4."]}, "run_times": {"this_calculation": ["Our DFT code, r²SCAN+D4 relaxation in a fixed cell for the elastic constants, 9 runs (12 atoms, 14×14×14 k-mesh, spin-polarised): from 5.2 min (3 steps) to 34 min (5 steps) on 16 vCPUs, summing to 99 min.", "dftd4, D4 dispersion coefficients under strain (12 atoms): 2 s on 4 vCPUs (AMD EPYC).", "Together these used 26 vCPU-hours."]}}